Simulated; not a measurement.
{"formula": "Co2As2O5", "space_group": "P-1", "property": "electronic permittivity and Born charges", "method": {"name": "HSE06 perturbation theory, with the ions held, on the structure from r²SCAN+U (U = 2.3 eV on Co), in its magnetic order", "program": "dft", "known_error": "In our tests of HSE06 on 15 magnetic insulators, beside four in which it gave no value or didn't finish, the electronic permittivity was typically 6% from the measured one, and no crystal's mean error was much over 10%, except in two compounds of Eu, whose values were 20 and 51% too high."}, "notes": ["The indices and the reflectance, at normal incidence, hold well below the gap and above the vibrations, and the polarisability is by Clausius and Mossotti's relation. A single permittivity is a mean over directions, and the single index and the reflectance follow from the mean electronic permittivity. The principal indices are listed lowest first, and the birefringence is their spread.", "Tensors have x along a and y in the plane of a and b, and a Born tensor is that of the atom at its site's listed position, with a row for each direction of the field. An element's sites are numbered in the structure's order.", "The structure's stability wasn't tested in HSE06.", "The remaining notes are on the crystal's structure and ground state.", "In our tests on oxides, the gap in r²SCAN with a U missed measured ones by 0.5 eV on average, and was about as often too wide as too narrow.", "r²SCAN+U can choose the wrong magnetic order, or give one to a crystal that really has none."], "caution": "The crystal's structure or ground state is in some doubt; see the notes after the results.", "values": {"electronic_permittivity": 3.87, "refractive_index": 1.97, "principal_refractive_indices": [1.918, 1.964, 2.015], "birefringence": 0.096, "reflectance_below_the_gap": 0.106, "electronic_polarisability_Å3_per_formula_unit": 14.1, "electronic_permittivity_tensor": [[3.99, -0.11, 0.02], [-0.11, 3.8, -0.11], [0.02, -0.11, 3.8]], "born_charges_e": [{"site": "Co1", "mean": 2.13, "tensor": [[2.4, 0.11, -0.04], [0.03, 2.0, -0.15], [0.06, -0.07, 1.97]]}, {"site": "Co2", "mean": 2.34, "tensor": [[2.54, 0.11, -0.11], [0, 2.31, 0.05], [-0.07, 0.01, 2.16]]}, {"site": "Co3", "mean": 2.3, "tensor": [[2.64, 0.08, 0.09], [0.17, 2.16, -0.43], [0.08, -0.59, 2.09]]}, {"site": "Co4", "mean": 2.19, "tensor": [[2.18, -0.12, 0.01], [-0.09, 2.28, -0.29], [-0.06, -0.19, 2.12]]}, {"site": "As1", "mean": 2.67, "tensor": [[3.02, -0.61, 0.03], [-0.49, 2.08, -0.14], [-0.04, -0.14, 2.91]]}, {"site": "As2", "mean": 2.76, "tensor": [[2.54, -0.01, 0.41], [-0.27, 3.11, -0.24], [0.07, -0.19, 2.61]]}, {"site": "As3", "mean": 2.69, "tensor": [[2.66, -0.62, -0.48], [-0.35, 3.06, 0.3], [-0.19, -0.1, 2.33]]}, {"site": "As4", "mean": 2.69, "tensor": [[3.18, -0.04, 0.01], [0.08, 1.96, 0], [0.04, 0.52, 2.93]]}, {"site": "O1", "mean": -1.93, "tensor": [[-2.64, -0.95, -0.3], [-0.26, -1.93, 0.04], [-0.56, -0.27, -1.22]]}, {"site": "O2", "mean": -2.05, "tensor": [[-1.68, 0.01, -0.13], [-0.01, -1.57, -0.12], [-0.26, -0.72, -2.9]]}, {"site": "O3", "mean": -2.03, "tensor": [[-2.57, -0.77, 0.41], [-0.36, -1.42, 0.14], [0.66, 0.57, -2.1]]}, {"site": "O4", "mean": -1.92, "tensor": [[-1.69, -0.01, 0.61], [-0.04, -1.36, 0.27], [0.09, -0.03, -2.7]]}, {"site": "O5", "mean": -2.08, "tensor": [[-0.99, 0.18, -0.11], [-0.35, -2.46, 0.85], [0.17, 0.84, -2.78]]}, {"site": "O6", "mean": -2.07, "tensor": [[-2.53, 1.2, -0.2], [0.6, -2.23, 0.4], [-0.28, 0.75, -1.44]]}, {"site": "O7", "mean": -1.81, "tensor": [[-1.36, -0.05, -0.21], [0.39, -2.06, -0.8], [0.16, -0.54, -2.01]]}, {"site": "O8", "mean": -1.91, "tensor": [[-1.75, -0.4, -0.08], [-0.73, -2.43, 0.01], [0.08, 0.51, -1.56]]}, {"site": "O9", "mean": -1.92, "tensor": [[-2.47, 0.89, 0.39], [0.27, -1.98, 0.02], [0.59, -0.37, -1.29]]}, {"site": "O10", "mean": -2.04, "tensor": [[-3.47, 1.0, -0.33], [1.43, -1.54, 0.08], [-0.54, -0.01, -1.12]]}]}, "structure": {"cell": {"a": 6.265, "b": 9.307, "c": 9.311, "alpha": 65.97, "beta": 78.62, "gamma": 81.98}, "sites": [["Co", "2i", 0.1023, 0.1567, 0.4135], ["Co", "2i", 0.1755, 0.5428, 0.734], ["Co", "2i", 0.3584, 0.3681, 0.0579], ["Co", "2i", 0.4021, 0.8458, 0.6089], ["As", "2i", 0.1131, 0.7476, 0.9642], ["As", "2i", 0.2373, 0.1696, 0.7208], ["As", "2i", 0.2732, 0.9874, 0.2251], ["As", "2i", 0.2851, 0.4908, 0.3906], ["O", "2i", 0.0887, 0.3873, 0.3678], ["O", "2i", 0.1161, 0.7574, 0.7667], ["O", "2i", 0.1267, 0.358, 0.9433], ["O", "2i", 0.1901, 0.9067, 0.4366], ["O", "2i", 0.2749, 0.3781, 0.6086], ["O", "2i", 0.3218, 0.5941, 0.0252], ["O", "2i", 0.3225, 0.0916, 0.571], ["O", "2i", 0.3749, 0.156, 0.2351], ["O", "2i", 0.4778, 0.6106, 0.6671], ["O", "2i", 0.4827, 0.1259, 0.8047]], "relaxed_in": "r²SCAN+U (U = 2.3 eV on Co)", "starting_structure": "a calculated one from the Materials Project"}, "ground_state": {"method": "r²SCAN+U", "program": "dft", "energy_above_hull_meV_per_atom": 0, "magnetic_order": "ferrimagnetic", "kind_of_order_is_decided_in_this_method": false}, "notes_on_the_results": {"notes": ["The remaining notes are on the crystal's structure and ground state.", "The magnetic order is undecided, since the lowest states are too close to rank with confidence.", "The gap depends on the order: in r²SCAN+U and on the same k-points, another state, with opposed spins and no net moment, has a gap that is 0.12 eV wider."]}, "run_times": {"this_property": ["HSE06 single point (36 atoms, 12 k-points, spin-polarised): 19 min on 16 vCPUs (AMD EPYC).", "HSE06 DFPT permittivity and Born charges with their ground state (36 atoms, 12 k-points, further k-points of its own for the field's response, spin-polarised): 33 min on 32 vCPUs (Intel Xeon).", "Together these used 23 vCPU-hours."]}}